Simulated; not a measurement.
{"formula": "K2CoPt2S4", "space_group": "C2/m", "property": "relaxed structure and formation energy", "method": {"name": "r²SCAN", "program": "our DFT code", "known_error": "On compounds other than oxides and halides in our tests, it missed measured formation enthalpies by 0.06 eV per atom and volumes by 1.6% on average. Its competing phases and elements may have used any of our builds. Put on one zero, their energies agreed within 0.13 meV per atom in nine of ten, but about one magnetic run in fifty ended in another state."}, "notes": ["A learned potential took the relaxation's first steps, and DFT finished it. No distortion of lower symmetry was looked for, except any that an order of spins or orbitals brings, so the crystal may be unstable against one.", "The values with spin–orbit coupling rest on a further run, with no atom moved and the spins started along c. All the others leave it out. In our tests on six compounds, our DFT code and VASP differed by 0.01 eV per atom on average in the coupling's effect on the formation energy.", "The hull is built from a list of measured and predicted phases of these elements, in the same method. Most of those were relaxed by a learned potential and then loosely by DFT, which in a few left the potential's cell as it was.", "In our tests the cohesive energies of 22 transition metals missed by 0.4 eV per atom on average, and a compound carries its elements' errors in proportion.", "A label such as Pt1 counts that element's sites, in the structure's order.", "Our list of phases has no other structure of this formula, so none was compared.", "Its gap is called direct or indirect in the zone of the magnetic cell, which is twice as large as the crystal's primitive cell and folds its bands.", "r²SCAN's large moments can open a gap in a chalcogenide or pnictide of Fe, Co or Ni that is really a metal, as FeSe is, though a real gap may also be over twice as wide.", "r²SCAN can choose the wrong magnetic order, or give one to a crystal that really has none."], "caution": "Some of these results are doubtful; see the notes after them.", "structure": {"cell": {"a": 6.525, "b": 13.071, "c": 5.689, "beta": 120.36}, "sites": [["K", "4g", 0, 0.3433, 0], ["Co", "2a", 0, 0, 0], ["Pt", "2c", 0, 0, 0.5], ["Pt", "2d", 0, 0.5, 0.5], ["S", "8j", 0.1782, 0.1143, 0.3356]], "relaxed_in": "r²SCAN", "before_relaxation": {"source": "a calculated one, made by putting other elements into a structure from the Materials Project or the Crystallography Open Database and relaxing it with the learned potential PET-OMat", "space_group": "Fmmm", "cell": {"a": 6.608, "b": 9.704, "c": 13.366}, "sites": [["K", "8i", 0, 0, 0.3445], ["Co", "4a", 0, 0, 0], ["Pt", "8e", 0.25, 0.25, 0], ["S", "16m", 0, 0.1695, 0.1123]]}}, "values": {"formation_energy_eV_per_atom": -0.821, "energy_above_hull_meV_per_atom": 38, "cohesive_energy_eV_per_atom": 4.11, "band_gap_eV": 0.85, "gap_is_direct": false, "least_direct_gap_eV": 1.0, "density_g_per_cm3": 5.2, "volume_Å3_per_atom": 23.26, "magnetic_order": "antiferromagnetic", "kind_of_order_is_decided_in_this_method": false, "net_moment_μB_per_formula_unit": 0.0, "formation_energy_with_spin_orbit_eV_per_atom": -0.808, "band_gap_with_spin_orbit_eV": 0.83, "dimensions_of_bonding": 3, "is_polar": false, "nearest_neighbours_Å": {"Co–S": 2.23, "Pt–S": 2.35, "K–S": 3.31}, "neighbours": {"K": "8 S at 3.31 to 3.87 Å, 4 Pt (2 at 3.50 and 2 at 3.68 Å) and 2 Co at 3.85 Å", "Co": "4 S at 2.23 Å and 2 Pt at 2.84 Å [CoS₄ square, angles 84 to 96°]", "Pt1": "4 S at 2.36 Å and 2 Co at 2.84 Å [PtS₄ square, angles 79 to 101°]", "Pt2": "4 S at 2.35 Å [PtS₄ square, angles 79 to 101°]", "S": "1 Co at 2.23 Å, 2 Pt at 2.35 and 2.36 Å and 4 K at 3.31 to 3.87 Å"}, "shortest_distances_of_other_pairs_Å": {"Pt–Pt": 3.26}, "lowest_mixture_of_other_formulas": [{"formula": "K2PtS2", "space_group": "Immm", "share_of_atoms": 0.417, "formation_energy_eV_per_atom": -1.122, "structure_is_from": "the Materials Project"}, {"formula": "K2Pt5S6", "space_group": "P2_1/c", "share_of_atoms": 0.361, "formation_energy_eV_per_atom": -0.768, "structure_is_by_analogy": true}, {"formula": "CoS", "space_group": "F-43m", "share_of_atoms": 0.222, "formation_energy_eV_per_atom": -0.51, "structure_is_from": "our own calculations"}], "energy_above_that_mixture_meV_per_atom": 38}, "notes_on_the_results": {"notes": ["The crystal's relaxation began in space group Fmmm with 9 atoms in the primitive cell, and didn't keep that symmetry.", "Through its 4 S, Co shares edges with 4 Pt. Through its 4 S, each Pt shares edges with 2 Co and 2 Pt. That count leaves out K.", "The formation energy is relative to bcc K, ferromagnetic fcc Co (lower in r²SCAN than its usual form), fcc Pt and orthorhombic S₈.", "The magnetic order is undecided, since the lowest states are too close to rank with confidence.", "The gap depends on the order: in r²SCAN and on the same k-points, another state, with a net moment of 1.0 μB per formula unit, has a gap that is 0.17 eV narrower."]}, "run_times": {"relaxation_and_ground_state": ["Our DFT code, r²SCAN single point, 4 runs (spin-polarised): from 8 s (9 atoms, 48 k-points) to 1.9 min (18 atoms, 128 k-points) on 4 vCPUs (Intel Xeon), summing to 2.7 min.", "Our DFT code, r²SCAN single point (18 atoms, 128 k-points, spin-polarised): 4 s on one H100 GPU.", "Our DFT code, r²SCAN relaxation (9 atoms, 5×5×5 k-mesh, spin-polarised, 6 steps): 16 s on 4 vCPUs (AMD EPYC).", "Our DFT code, r²SCAN relaxation (18 atoms, 60 k-points, spin-polarised, 7 steps): 38 s on 16 vCPUs (AMD EPYC).", "Our DFT code, r²SCAN single point, 10 runs: from 10 s (9 atoms, 5×5×5 k-mesh, light settings) to 34 s (18 atoms, 54 k-points, spin-polarised, light settings) on 4 vCPUs (Intel Xeon), summing to 3.8 min.", "Our DFT code, r²SCAN single point, 8 runs (spin-polarised, light settings): from 13 s (18 atoms, 72 k-points) to 41 s (36 atoms, 36 k-points) on 16 vCPUs, summing to 2.9 min.", "Our DFT code, r²SCAN relaxation, 2 runs (spin-polarised, 7 steps): 21 s (9 atoms, 189 k-points) and 36 s (18 atoms, 108 k-points) on 16 vCPUs (Intel Xeon).", "Our DFT code, r²SCAN single point with band energies, 3 runs (18 atoms, 128 k-points, spin-polarised): from 35 s (bands at 90 k-points) to 93 s (bands at 172 k-points) on 16 vCPUs, summing to 2.8 min.", "Our DFT code, r²SCAN single point with band energies (18 atoms, 32 k-points, bands at 14 k-points, spin-polarised): 78 s on 4 vCPUs (Intel Xeon Platinum 8375C).", "Our DFT code, r²SCAN+SOC single point with band energies (18 atoms, 32 k-points, bands at 14 k-points): 9.3 min on 4 vCPUs (Intel Xeon 6975P-C).", "Together these used 3.1 vCPU-hours and 4 s of an H100."]}}